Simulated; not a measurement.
{"material": "amorphous SiO₂/largely crystalline HfO₂ with an oxide layer of 75% W and 25% Ge", "family": "dipole layers between amorphous silica and largely crystalline hafnia", "design": {"dopant": "W", "codopant": "Ge", "share": 25}, "added_cations_1e14_per_cm2": {"Ge": 1.81, "W": 5.44}, "method": "Learned potentials made this structure. NEP89 quenched the two films, and PET-MAD relaxed them, and then, with every mass set to 25 u, melted the middle of the stack at 5000 K, held it at 3200 K for 4.5 ps, cooled it to 1400 K in 9 ps and then to 100 K, and relaxed it. r²SCAN at 500 eV (PAW, Γ point, dipole correction) then relaxed it for up to 12 steps, towards 0.12 eV/Å. Atoms tagged 0 stayed where the potentials put them, and those tagged 2 moved as one body. The undoped stacks' and crystalline oxides' values were calculated beforehand in the DFT code, with the same PAW files. A threshold shift is the vacuum step of a blank, which is the same stack with a layer of HfO₂, less this stack's.", "check_against_measurements": "This method missed its check: for six elements, differences between mean shifts were 0.32 V off, where 0.25 was allowed and predicting no change gives 0.44. That supports a large change's direction, and not its size. The other quantities are unchecked. No measured shift was compared for Ge. No measured shift was compared for W.", "limits": "There is no silicon channel, gate metal or fixed charge, and the layer was put at the interface by hand. The potentials have no explicit long-range electrostatics. PET-MAD's energies favour large dipoles more than r²SCAN's do, so it probably exaggerates differences between layers. The slab's free faces can set its gap. The melt's height is fixed by an assumed volume for each oxide, which the added thickness mostly repeats.", "note": "This is one small glass. Its step scatters from glass to glass by 0.6 to 1.2 V, depending on the layer, so only the mean of many is a prediction. A state's shares are as the DFT code divides it among the atoms, and another division would give other shares.", "zero_of_the_shifts": "The blank only adds HfO₂ to HfO₂, which should shift nothing, yet its vacuum step lies 0.26 ± 0.05 V from that of the stack with no layer, for an unknown cause. So the zero of these shifts is unsure by about that much, and those from the blank were mostly more negative than the measured ones.", "threshold_shift_of_all_cells_V": {"mean": -0.291, "standard_error": 0.09, "cells": 120, "mean_from_the_stack_with_no_layer": -0.028}, "r2SCAN": {"vacuum_step_hafnia_less_silica_eV": -1.507, "slab_gap_eV": 2.631, "highest_filled_state_shares": {"O": 0.95, "Si": 0.04, "Hf": 0.0, "Ge": 0.0, "W": 0.01}, "lowest_empty_state_shares": {"O": 0.39, "Si": 0.0, "Hf": 0.02, "Ge": 0.01, "W": 0.57}, "threshold_shift_V": -0.052, "largest_force_left_eV_per_angstrom": 1.703, "dopants": {"Ge": {"effective_coordination_number": 3.97, "oxygen_bond_angstrom": 1.747, "share_of_its_oxygens_on_Si": 0.0, "share_of_its_oxygens_on_Hf": 0.75}, "W": {"effective_coordination_number": 4.83, "oxygen_bond_angstrom": 1.851, "share_of_its_oxygens_on_Si": 0.32, "share_of_its_oxygens_on_Hf": 0.36}}, "Si_O_Si_bridges": 43, "oxygens_on_one_Si": 10, "O_O_bonds": 0}, "structure_from_the_learned_potentials": {"cell_angstrom": [10.5, 10.5, 30.0], "elements": "O O Si O O O O Si Si O O Si O O O Si O O Si Si Si O O Si O O O Si O O Si Si O O O O O Si Si O O O Si Si O O Si O O Si O O O O O O O O O Si O Si Si O O O O Si Si O O Si O Hf O Hf O Hf Hf O O Hf Hf O O O O Hf O O O O O O O Hf O Hf O Hf O Hf O O Hf O O Hf O O O Hf O Hf O O O O O Hf O O O Hf O O O O Hf Hf O Hf Hf Hf O O O Hf O O O O O Hf O O O O O O O O Ge W O O W O W W O O O W W O O O O O O O O Ge", "tags": "011101000101001110010010000011001100010010101110111010100001101011110111112211121121222211222112111112122111222222221111121112121221121222211222111111111111111111111111111111", "positions_angstrom": [[2.293, 9.936, 7.047], [7.748, 0.644, 9.958], [5.143, 7.476, 12.009], [2.829, 5.287, 10.588], [10.026, 10.475, 7.252], [8.963, 6.793, 12.177], [7.614, 9.796, 5.943], [3.198, 8.731, 6.453], [0.568, 2.601, 8.52], [2.623, 9.112, 14.241], [9.346, 1.275, 5.155], [2.617, 8.802, 12.641], [1.461, 1.271, 8.528], [9.196, 4.045, 5.287], [5.714, 2.738, 11.629], [6.644, 6.247, 9.622], [6.561, 7.846, 12.723], [6.15, 9.936, 8.099], [1.002, 10.329, 7.946], [6.956, 3.748, 11.561], [3.392, 6.002, 7.329], [3.493, 7.612, 7.605], [6.874, 4.59, 12.948], [0.441, 7.893, 5.652], [5.853, 1.203, 6.137], [0.282, 7.858, 7.294], [1.754, 5.787, 7.395], [6.083, 5.442, 6.594], [8.044, 7.064, 9.738], [5.076, 0.513, 10.406], [0.398, 6.431, 8.104], [9.341, 2.633, 6.076], [6.84, 4.768, 10.296], [3.624, 2.753, 10.106], [2.081, 8.043, 5.38], [0.166, 2.857, 6.978], [4.703, 9.292, 5.971], [2.983, 4.076, 9.492], [6.062, 10.117, 6.482], [10.09, 9.16, 5.071], [3.571, 1.488, 12.456], [6.029, 2.026, 8.598], [3.062, 2.498, 13.647], [9.2, 10.286, 5.847], [0.922, 9.53, 9.35], [1.448, 3.797, 9.111], [0.37, 9.881, 10.836], [9.614, 5.577, 7.509], [10.115, 0.79, 11.12], [4.478, 1.842, 11.148], [9.669, 2.509, 9.316], [6.267, 6.156, 8.037], [4.337, 6.313, 12.782], [4.55, 5.86, 6.128], [1.603, 9.801, 11.88], [10.116, 6.56, 5.14], [7.469, 5.895, 5.821], [5.995, 3.833, 6.598], [8.076, 2.392, 7.056], [6.264, 0.573, 9.287], [4.128, 8.772, 12.037], [9.087, 5.544, 5.932], [8.917, 1.676, 10.473], [3.85, 4.76, 8.298], [9.707, 8.785, 11.002], [1.521, 2.222, 14.112], [5.498, 7.046, 10.463], [9.37, 7.258, 10.645], [6.465, 2.39, 7.08], [8.276, 2.801, 11.456], [0.11, 6.616, 9.714], [8.025, 7.497, 13.332], [6.513, 1.719, 21.008], [8.156, 0.66, 20.73], [4.698, 0.412, 22.919], [8.19, 1.674, 24.498], [0.378, 3.932, 16.509], [2.849, 8.249, 19.09], [1.229, 5.706, 20.612], [6.436, 2.825, 24.927], [9.646, 0.981, 15.598], [4.864, 0.694, 20.78], [9.936, 4.26, 23.396], [7.095, 5.363, 16.694], [4.697, 5.662, 22.914], [9.943, 0.384, 24.873], [1.187, 0.418, 22.915], [4.692, 6.922, 24.496], [4.756, 7.419, 19.293], [1.666, 6.565, 18.586], [9.946, 8.075, 24.925], [8.193, 8.39, 23.112], [4.695, 8.389, 23.107], [6.436, 9.676, 21.332], [5.857, 10.134, 19.059], [4.691, 1.674, 24.498], [3.067, 4.485, 21.048], [4.669, 5.941, 20.845], [6.307, 4.571, 21.184], [0.912, 2.07, 15.947], [3.482, 9.946, 17.947], [1.188, 1.675, 24.497], [8.653, 1.599, 19.061], [1.187, 3.142, 23.106], [1.189, 6.925, 24.492], [3.057, 9.713, 20.899], [0.97, 9.235, 19.317], [9.955, 2.932, 19.704], [6.447, 0.384, 24.87], [4.69, 3.136, 23.104], [2.939, 5.632, 24.858], [9.943, 9.512, 23.399], [8.186, 5.668, 22.915], [2.938, 4.255, 23.393], [8.187, 3.141, 23.108], [1.182, 5.665, 22.912], [2.935, 1.762, 21.096], [5.544, 2.532, 16.939], [6.44, 7.036, 21.261], [6.543, 8.358, 19.756], [2.798, 7.005, 20.83], [2.94, 8.072, 24.924], [8.409, 9.261, 19.481], [2.836, 2.952, 19.437], [9.981, 6.95, 20.505], [6.441, 5.632, 24.872], [10.039, 9.726, 21.323], [6.44, 8.074, 24.929], [5.211, 0.598, 17.478], [6.446, 9.508, 23.401], [8.198, 0.417, 22.917], [1.336, 0.454, 20.793], [7.999, 5.585, 20.83], [6.439, 4.259, 23.398], [9.885, 4.51, 21.256], [9.938, 2.826, 24.925], [2.94, 0.383, 24.866], [8.192, 6.922, 24.5], [2.939, 2.824, 24.924], [8.441, 4.343, 19.154], [9.951, 1.729, 21.258], [1.192, 8.392, 23.102], [9.937, 5.634, 24.868], [2.943, 9.508, 23.399], [9.394, 8.954, 16.792], [1.129, 1.7, 19.212], [7.918, 6.402, 14.52], [5.179, 4.651, 15.298], [8.496, 8.912, 14.104], [7.862, 3.379, 15.106], [7.594, 6.712, 19.065], [2.758, 5.017, 16.325], [9.959, 8.598, 19.95], [2.519, 5.536, 12.363], [1.95, 7.33, 12.464], [1.116, 4.204, 19.277], [8.624, 9.978, 15.68], [7.078, 10.419, 16.442], [1.083, 5.676, 16.867], [6.96, 4.789, 14.841], [3.315, 3.982, 13.024], [1.542, 0.124, 16.273], [0.952, 4.976, 12.74], [4.134, 3.648, 16.617], [2.915, 9.495, 16.058], [2.796, 7.902, 16.848], [2.643, 2.561, 17.177], [4.162, 4.288, 18.361], [0.836, 6.639, 15.494], [4.388, 1.673, 19.062], [3.882, 2.466, 15.011], [9.842, 6.112, 17.547], [4.533, 10.224, 15.718], [8.267, 5.567, 17.897]]}, "structure_after_r2SCAN": {"cell_angstrom": [10.5, 10.5, 30.0], "elements": "O O Si O O O O Si Si O O Si O O O Si O O Si Si Si O O Si O O O Si O O Si Si O O O O O Si Si O O O Si Si O O Si O O Si O O O O O O O O O Si O Si Si O O O O Si Si O O Si O Hf O Hf O Hf Hf O O Hf Hf O O O O Hf O O O O O O O Hf O Hf O Hf O Hf O O Hf O O Hf O O O Hf O Hf O O O O O Hf O O O Hf O O O O Hf Hf O Hf Hf Hf O O O Hf O O O O O Hf O O O O O O O O Ge W O O W O W W O O O W W O O O O O O O O Ge", "tags": "011101000101001110010010000011001100010010101110111010100001101011110111112211121121222211222112111112122111222222221111121112121221121222211222111111111111111111111111111111", "positions_angstrom": [[2.293, 9.936, 7.047], [7.879, 0.546, 9.815], [5.146, 7.147, 12.081], [2.993, 4.95, 10.825], [10.026, 10.475, 7.252], [8.986, 6.512, 11.969], [7.614, 9.796, 5.943], [3.198, 8.731, 6.453], [0.568, 2.601, 8.52], [2.665, 8.575, 14.16], [9.346, 1.275, 5.155], [2.602, 8.427, 12.521], [1.461, 1.271, 8.528], [9.196, 4.045, 5.287], [5.626, 2.848, 11.42], [6.724, 6.162, 9.592], [6.576, 7.516, 12.826], [6.15, 9.936, 8.099], [1.002, 10.329, 7.946], [7.005, 3.658, 11.415], [3.392, 6.002, 7.329], [3.493, 7.612, 7.605], [6.946, 4.479, 12.821], [0.441, 7.893, 5.652], [5.853, 1.203, 6.137], [0.282, 7.858, 7.294], [1.754, 5.787, 7.395], [6.083, 5.442, 6.594], [8.052, 7.099, 9.634], [5.233, 0.444, 10.382], [0.398, 6.431, 8.104], [9.341, 2.633, 6.076], [7.096, 4.669, 10.15], [3.604, 2.564, 9.856], [2.081, 8.043, 5.38], [0.166, 2.857, 6.978], [4.703, 9.292, 5.971], [3.005, 4.019, 9.506], [6.062, 10.117, 6.482], [10.09, 9.16, 5.071], [3.667, 1.327, 12.216], [6.029, 2.026, 8.598], [3.42, 2.094, 13.621], [9.2, 10.286, 5.847], [0.94, 9.498, 9.337], [1.455, 3.806, 9.098], [0.402, 9.76, 10.84], [9.614, 5.577, 7.509], [10.175, 0.685, 11.132], [4.52, 1.792, 10.938], [9.7, 2.483, 9.35], [6.267, 6.156, 8.037], [4.286, 6.053, 12.864], [4.55, 5.86, 6.128], [1.627, 9.55, 11.886], [10.116, 6.56, 5.14], [7.469, 5.895, 5.821], [5.995, 3.833, 6.598], [8.076, 2.392, 7.056], [6.366, 0.56, 9.245], [4.122, 8.45, 11.964], [9.087, 5.544, 5.932], [8.987, 1.564, 10.455], [3.85, 4.76, 8.298], [9.718, 8.685, 11.0], [2.117, 1.407, 14.342], [5.56, 6.758, 10.544], [9.384, 7.186, 10.543], [6.465, 2.39, 7.08], [8.22, 2.593, 11.434], [0.155, 6.573, 9.694], [8.116, 7.145, 13.188], [7.328, 0.269, 20.703], [8.99, -0.752, 20.364], [5.526, -1.087, 22.514], [9.018, 0.175, 24.093], [1.202, 3.298, 16.402], [3.699, 6.931, 18.921], [2.08, 4.385, 20.3], [7.264, 1.326, 24.522], [10.231, 0.334, 15.529], [5.691, -0.713, 20.426], [10.764, 2.761, 22.991], [8.478, 4.457, 16.279], [5.525, 4.163, 22.509], [10.771, -1.115, 24.468], [2.015, -1.081, 22.51], [5.52, 5.423, 24.09], [5.564, 6.05, 18.822], [2.595, 5.279, 18.388], [10.774, 6.576, 24.52], [9.021, 6.891, 22.707], [5.523, 6.89, 22.702], [7.27, 8.233, 20.92], [6.524, 8.744, 18.686], [5.519, 0.175, 24.093], [3.904, 3.035, 20.756], [5.513, 4.424, 20.325], [7.209, 3.098, 20.719], [1.522, 1.277, 16.119], [4.183, 8.627, 17.705], [2.016, 0.176, 24.092], [9.395, 0.368, 18.764], [2.015, 1.643, 22.701], [2.017, 5.426, 24.087], [3.844, 8.258, 20.578], [1.767, 7.927, 18.958], [10.786, 1.599, 19.417], [7.275, -1.115, 24.465], [5.518, 1.637, 22.698], [3.768, 4.133, 24.453], [10.771, 8.013, 22.994], [9.014, 4.169, 22.51], [3.767, 2.756, 22.988], [9.016, 1.642, 22.703], [2.01, 4.166, 22.507], [3.713, 0.302, 20.719], [6.284, 1.344, 16.607], [7.205, 5.578, 20.792], [7.329, 6.977, 19.34], [3.743, 5.571, 20.577], [3.768, 6.573, 24.519], [9.215, 7.952, 19.032], [3.652, 1.651, 19.186], [10.838, 5.582, 20.136], [7.269, 4.134, 24.466], [10.808, 8.274, 20.924], [7.268, 6.575, 24.524], [5.878, -0.641, 17.182], [7.274, 8.009, 22.996], [9.026, -1.082, 22.512], [2.08, -0.924, 20.407], [8.825, 4.192, 20.426], [7.267, 2.76, 22.993], [10.635, 3.075, 20.908], [10.766, 1.327, 24.52], [3.768, -1.116, 24.461], [9.02, 5.423, 24.094], [3.767, 1.325, 24.518], [9.609, 3.213, 18.61], [10.815, 0.268, 20.894], [2.02, 6.893, 22.696], [10.765, 4.135, 24.463], [3.771, 8.009, 22.994], [10.183, 8.14, 16.256], [1.924, 0.41, 18.826], [8.271, 6.067, 14.394], [6.145, 3.888, 15.493], [8.82, 8.551, 13.788], [8.65, 2.838, 14.221], [8.551, 5.447, 18.731], [3.671, 4.116, 16.192], [10.749, 7.208, 19.489], [2.365, 5.207, 12.583], [1.846, 7.008, 12.354], [1.955, 2.858, 19.076], [9.26, 9.302, 15.439], [7.724, 9.453, 16.317], [2.109, 4.99, 16.346], [7.729, 4.231, 14.592], [3.179, 3.679, 13.302], [2.076, -0.702, 16.447], [0.818, 4.534, 12.395], [5.063, 2.631, 16.448], [3.258, 8.582, 15.933], [2.92, 6.85, 16.481], [3.483, 1.621, 16.948], [5.108, 3.196, 18.28], [1.917, 5.425, 14.617], [5.25, 0.438, 18.755], [4.673, 1.95, 14.673], [10.901, 5.626, 17.151], [4.865, 9.3, 15.458], [9.571, 4.605, 17.551]]}, "run_times": ["melt and quench of 2 cells with the learned potential PET-MAD, 64 runs (174 atoms): 2,269 to 6,109 s each on 4 vCPUs (AMD EPYC, Intel Xeon).", "r²SCAN relaxation, 127 runs (174 atoms): 127 to 1,361 s each on 16 vCPUs (AMD EPYC, Intel Xeon).", "HSE06 single point, 4 runs (174 atoms): 421 to 807 s each on 16 vCPUs (AMD EPYC, Intel Xeon)."]}